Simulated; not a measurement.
{"formula": "V8C3N2", "space_group": "C2/m", "property": "orbital make-up of the electronic states", "method": {"name": "r²SCAN, with Löwdin's projections of the states", "program": "our DFT code", "known_error": "In our tests on 61 crystals, our DFT code and VASP agreed within 0.05 eV on a centre and 1 point on a share nine times in ten, but another choice of orbitals often changes a share by 10 to 60% of itself, and typically moves a centre by 0.1 eV, or by 0.3 for an early metal's d and 0.7 for a metal's p."}, "notes": ["Our DFT code projects the states on free atoms' orbitals, made orthogonal by Löwdin's method, and our own script averages over energy, so counts and shares are approximate.", "A shell's centre is the mean energy of the middle 80% of its filled states, over all its element's atoms, and its marks are the means around their 10% and 90% points. Its count includes its share of the bonds, so a formally empty shell has one too.", "What a shell has below the lowest energy that is counted, as in the 2s bands of N, O and F, is left out, so its count can be short.", "Energies are from the Fermi level, and states are counted down to −12 eV. A shell may have gaps between its marks, so its centre is a mean and needn't be a level. Weight in a distant band can pull a mark far out, and the centre too.", "Densities of states are of both spins, and are converged to about 5%, except beside narrow peaks and in dips. Those at the Fermi level are averaged over about 0.1 eV, so beside a steep edge they take in its tail.", "The rest of the states lies in shells that aren't named, such as most elements' outer s, or in no orbital, as between the atoms. Most metals' empty p shells aren't projected on, so their neighbours' counts and shares take in part of that weight."], "values": {"filled_shells": {"V 3d": {"electrons_per_atom": 3.7, "centre_eV": -2.63, "lower_mark_eV": -6.2, "upper_mark_eV": -0.4}, "C 2p": {"electrons_per_atom": 3.3, "centre_eV": -4.75, "lower_mark_eV": -6.6, "upper_mark_eV": -3.3}, "N 2p": {"electrons_per_atom": 4.1, "centre_eV": -6.32, "lower_mark_eV": -7.4, "upper_mark_eV": -4.3}}, "states_at_the_fermi_level_per_eV_per_atom": 0.66, "mean_states_per_eV_per_atom_in_ranges_from_the_fermi_level": {"−1.5 to 0 eV": 0.55, "−0.3 to 0 eV": 0.68, "0 to 0.3 eV": 0.71, "0 to 1.5 eV": 0.88}, "shares_at_the_fermi_level_percent": {"V 3d": 94, "C 2p": 2, "N 2p": 2, "the rest": 3}, "states_at_the_fermi_level_per_eV_per_atom_of_its_element": {"V 3d": 1.0, "C 2p": 0.06, "N 2p": 0.065}}, "structure": {"cell": {"a": 9.946, "b": 5.733, "c": 4.96, "beta": 110.19}, "sites": [["V", "4i", 0.1244, 0, 0.751], ["V", "4i", 0.374, 0, 0.2607], ["V", "8j", 0.1246, 0.2448, 0.2582], ["C", "2a", 0, 0, 0], ["C", "4h", 0, 0.251, 0.5], ["N", "4i", 0.2509, 0, 0.5007]], "relaxed_in": "r²SCAN", "starting_structure": "a calculated one from the Alexandria database"}, "ground_state": {"method": "r²SCAN", "program": "our DFT code", "energy_above_hull_meV_per_atom": 85, "magnetic_order": "none"}, "notes_on_the_results": {"notes": ["Within 1.5 eV of the Fermi level the density of states, per eV and atom and averaged over about 0.1 eV, is highest (1.33) at the upper end of that range. Within 1.5 eV of the Fermi level it is lowest (0.42) at −0.95 eV."]}, "run_times": {"this_property": ["Our DFT code, r²SCAN single point with density of states (13 atoms, 8×8×8 k-mesh, 14×14×14 k-mesh for the density of states): 40 s on 16 vCPUs (AMD EPYC)."]}}